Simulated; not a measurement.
{"property": "binding of a point defect to a dislocation", "host": "GaN", "host_structure": "wurtzite", "dislocation": "threading edge (a-type) dislocation", "burgers_vector": "1/3⟨11-20⟩, 3.18 Å long", "line": "[0001]", "glide_plane": "{1-100}", "form": "5/7 ring (rings as seen along the line)", "defect": "As in place of N", "series": ["Substitutes for N, and its vacancy, at the threading edge (a-type) dislocation (5/7 ring) in GaN, by defect", "As in place of N at the dislocations of GaN, by dislocation"], "definition": "The defect's energy in the perfect crystal less that at its best place found at the core, each over the same cell without it, so that a positive value means attraction. The defect is defined by the atoms added and removed, and may take any shape. The main value has the Fermi level 51% of the way up each method's own gap, which is about as near to the middle as the clean cores stay neutral in HSE06, and on each side the charge that HSE06 makes stable there, among those found. The cores' own bands keep their filling.", "cell": "A periodic cell of 680 atoms, 10.4 Å long along the line, has two straight dislocations of opposite sign. Each lies 17 Å from the nearest other, and the cell was strained to cancel its mean stress, except along the line. One dislocation takes the defect.", "method": "Plane-wave PAW DFT in our DFT code, at 0 K, with no vibrations or spin–orbit coupling. Every run has a cutoff of 330 eV (the middle of its fade, and below the program's default for many elements) and Gaussian smearing of 0.01 eV. r²SCAN relaxed the structures, at its own lattice. The values in HSE06 and a dielectric-dependent r²SCAN hybrid (18.4% exact exchange, which is 1/ε∞ in r²SCAN) are single points on those. Each supercell's energy follows our DFT code's search for lower electronic states, magnetic ones included. The reference is a perfect supercell of 672 atoms with the same length along the line. Forces are under 0.02 eV/Å, at the k-point (¼, ¼, ¼). Charged cells have Kumagai and Oba's correction, with r²SCAN's static permittivity (a mean of 9.9), and the two cells are aligned by the potential at the atoms farthest from the cores. A charge counts only where our own test finds its carriers bound to the defect, and not spread through the cell or along a core. A carrier that only a hybrid's own relaxation would trap is missed.", "search": "At the core the learned potential PET-MAD made 60 relaxations, from unlike sites and from random leaps. At each charge of the main search another learned potential relaxed 40 starts. DFT relaxed 14 structures: the lowest of those and some sites picked for their strain or bonding, and at other charges its own lowest and some with a bond opened. The perfect crystal was searched likewise, with 5 in DFT.", "known_errors": "This kind of calculation missed its small check against measurements. In Si, r²SCAN binds neutral O 44% and neutral B 90% more strongly than measured, and neutral Au 53% more weakly, though measurements average over sites. A weaker check of sites, mostly against images of nitride alloys, passed with 9 of 10: in eight cases in GaN, AlN and diamond (four from one experiment) r²SCAN puts the solute on the observed side of the core, as its size alone would, and in GaN it picks the dislocation that gathers more Al, but not the one that gathers more Mg. Binding energies in other hosts, and the charge levels, are unchecked. In 15 repeats, a cell with 1.8 times the atoms changed r²SCAN's binding by 0.025 eV (3%) on average, and by up to 0.08 eV (20%) for a charged dopant in GaAs. In 5, a longer line changed it by 0.016 eV (1%) on average. In 29 random cases, two searches from different seeds, one twice as wide and neither with exchanges of atoms, gave main values within 0.05 eV in 25. For a vacancy and an interstitial in SiC they differed by 0.6 and 0.7 eV (19 and 66%). In 6 cases the energy at some charge differed by over 0.1 eV, so the other charges and the levels are less sure. On 67 bindings in 14 semiconductors, r²SCAN in VASP differed by 0.024 eV (2%) on average, and at most by 0.18 eV (43%), for Cu in InP. That leaves out five in which VASP ended in another spin state, and those in which it gave no value. In 58 tests of r²SCAN, PBEsol and RPBE on small cells, these settings gave forces within 0.5% of those at 600 eV with the default cores.", "charge": {"at_the_core": 2, "in_the_perfect_crystal": 0}, "binding_energy_eV": {"r²SCAN": 2.9, "HSE06": 3.16, "dielectric-dependent r²SCAN hybrid": 3.05}, "by_charge": {"+2": {"r²SCAN at the core": "1 N at 1.86 Å, 0.0 μB", "r²SCAN in the perfect crystal": "leaves holes in a band"}, "+1": {"r²SCAN at the core": "1 N at 1.87 Å, 1.0 μB", "r²SCAN in the perfect crystal": "4 Ga at 2.27–2.31 Å, 1.0 μB", "binding_eV": {"r²SCAN": 4.08, "HSE06": 4.27}}, "0": {"r²SCAN at the core": "1 N + 2 Ga at 1.89–2.32 Å, 0.0 μB", "r²SCAN in the perfect crystal": "4 Ga at 2.26 Å, 0.0 μB", "binding_eV": {"r²SCAN": 2.63, "HSE06": 2.63}}, "−2": {"r²SCAN at the core": "leaves electrons in a band", "r²SCAN in the perfect crystal": "leaves electrons in a band"}}, "charge_levels": {"about": "Transitions between the charges that count, in eV above the perfect crystal's valence edge, so with no shallow, hydrogen-like ones. HSE06 has only the charges that r²SCAN makes stable in or near its gap, at the core or in the crystal. The core's are given only within the window in which the clean core stays neutral, as judged by the clean array's bands and by opening a bond to trap two carriers, with like trials of one.", "r²SCAN": {"crystal's_gap": 2.37, "in_the_perfect_crystal": {"+1/0": 0.07}, "window": [1.14, 1.99], "at_the_core": {"+2/+1": 1.18, "+1/0": 1.51}, "binding_eV_with_the_Fermi_level_at_the_window's_ends": [3.04, 2.63]}, "HSE06": {"crystal's_gap": 3.21, "in_the_perfect_crystal": {"+1/0": 0.36}, "window": [1.6, 2.8], "at_the_core": {"+2/+1": 1.8, "+1/0": 2.0}, "binding_eV_with_the_Fermi_level_at_the_window's_ends": [3.24, 2.63]}}, "by_place": {"about": "r²SCAN's binding at each unlike place that it relaxed, with the charge 0 there and in the perfect crystal.", "columns": ["x from the core's middle (Å)", "y", "the clean site's volume (% over the crystal's)", "nearest atoms", "binding (eV)"], "rows": [[-0.6, 0.1, -3.5, "1 N + 2 Ga at 1.89–2.32 Å", 2.63], [0.1, 3.5, 18.4, "4 Ga at 2.32–2.37 Å", 2.62], [-11.8, 1.6, -0.3, "4 Ga at 2.25–2.27 Å", -0.01, "between the dislocations"], [0.1, -3.0, -8.0, "4 Ga at 2.20–2.23 Å", -1.76]]}, "structures_in_r²SCAN": {"about": "Of the main states. Atoms are given in Å from the guest, with z along the line, and at the core y normal to {1-100}. The crystal's nearest neighbours are 1.95 Å apart. A Löwdin charge depends on its basis, and suits only a comparison of the two places.", "clean_core": {"period_ang": 5.18, "in_5.18_ang_of_line": {"rings_of_3_4_5_or_7_atoms": {"4": 1, "5": 2, "7": 2}, "atoms_without_their_four_usual_neighbours": {"Ga bonded to 1 Ga and 3 N": 2, "N bonded to 3 Ga and 1 N": 2}}, "shortest_and_longest_bonds_ang": {"Ga–N": [1.87, 2.1], "Ga–Ga": [2.23, 2.23], "N–N": [1.57, 1.57]}, "least_and_greatest_bond_angle_deg": [81, 135]}, "at_the_core": {"ang_from_the_core's_middle": 0.4, "side": "level with its middle", "clean_site's_Voronoi_volume_percent_over_the_crystal's": -3.5, "clean_site's_neighbours": {"Ga": 3, "N": 1}, "electron's_potential_energy_at_the_clean_site_over_the_far_atoms'_eV": -0.88, "ang_off_its_site": 1.09, "host_atoms_that_moved_over_0.3_bonds": 0, "Lowdin_charge_e": 0.31, "moment_added_to_the_cell_muB": 0.0, "charge_correction_eV": 0.21, "atoms": ["As 0.00 0.00 0.00", "N 1.61 -0.53 -0.77", "Ga -2.26 0.98 -0.16", "Ga -1.09 -2.28 -0.11", "Ga -1.02 -0.55 2.36", "Ga 1.54 -0.50 2.31", "N -2.19 0.81 1.77", "Ga 2.81 0.84 -0.18", "Ga 1.79 -2.35 -0.17", "Ga 1.45 -0.44 -2.72", "Ga -0.82 -0.39 -3.03", "N -1.19 -2.34 1.81", "N -1.66 2.68 -0.83", "N 1.72 -2.28 1.74", "Ga 0.29 3.33 -0.17", "N 2.73 0.82 1.77", "N 0.31 -3.30 -0.87", "N 2.18 2.60 -0.80"]}, "in_the_perfect_crystal": {"nearest_atoms": "4 Ga at 2.26 Å", "ang_off_its_site": 0.03, "host_atoms_that_moved_over_0.3_bonds": 0, "Lowdin_charge_e": -0.21, "moment_added_to_the_cell_muB": 0.0, "relaxation_volume_from_the_cell's_pressure_ang3": 17.1, "atoms": ["As 0.00 0.00 0.00", "Ga -1.84 1.06 0.76", "Ga 0.00 -2.12 0.76", "Ga 1.84 1.06 0.76", "Ga 0.00 0.00 -2.26", "Ga 0.00 0.00 3.20", "N 1.64 0.95 -2.67", "N 0.00 -1.90 -2.67", "N -1.64 0.95 -2.67", "N -1.65 2.84 0.02", "N 3.29 0.01 0.02", "N -3.29 0.01 0.02", "N 1.64 -2.85 0.02", "N 1.65 2.84 0.02", "N -1.64 -2.85 0.02", "N 1.65 0.95 2.69", "N 0.00 -1.90 2.69", "N -1.65 0.95 2.69"]}}, "run_times": ["r²SCAN relaxation of the host alone in the dipole's cell, with a search for lower electronic states, in our DFT code (680 atoms): 716 s on 32 vCPUs (AMD EPYC).", "a search of a defect's sites and shapes, with the learned potential PET-MAD, 2 runs (672 to 680 atoms): 148 to 248 s each on 16 vCPUs (AMD EPYC, Intel Xeon).", "r²SCAN relaxation of the defect in the dipole's cell, with a search for lower electronic states, in our DFT code, 6 runs (680 atoms): 971 to 3,339 s each on 32 vCPUs (AMD EPYC, Intel Xeon).", "relaxations with a learned potential, and not DFT, 8 runs (672 to 680 atoms): 5 to 16 s each on one shared H100.", "r²SCAN relaxation of the defect in the dipole's cell, with a search for lower electronic states, in our DFT code, 8 runs (680 atoms): 42 to 303 s each on one H100.", "HSE06 single point of the defect in the dipole's cell, with a search for lower electronic states, in our DFT code, 3 runs (680 atoms): 100 to 104 s each on one H100.", "HSE06 single point of the host alone in the dipole's cell, with a search for lower electronic states, in our DFT code (680 atoms): 82 s on one H200.", "r²SCAN relaxation of carriers that the clean core traps, in the dipole's cell, with a search for lower electronic states, in our DFT code, 8 runs (680 atoms): 849 to 7,930 s each on 32 vCPUs (AMD EPYC, Intel Xeon).", "HSE06 single point of carriers that the clean core traps, in the dipole's cell, with a search for lower electronic states, in our DFT code (680 atoms): 81 s on one H200.", "HSE06 single point of carriers that the clean core traps, in the dipole's cell, with a search for lower electronic states, in our DFT code, which lacked memory, which ended unfinished, 2 runs: 1,115 to 1,373 s each on 60 vCPUs (Intel Xeon).", "HSE06 single point of carriers that the clean core traps, in the dipole's cell, with a search for lower electronic states, in our DFT code (680 atoms): 106 s on one H100.", "HSE06 single point of carriers that the clean core traps, in the dipole's cell, with a search for lower electronic states, in our DFT code (680 atoms): 3,462 s on 32 vCPUs (Intel Xeon).", "dielectric-dependent r²SCAN hybrid single point of the defect in the dipole's cell, with a search for lower electronic states, in our DFT code (680 atoms): 126 s on one H100.", "dielectric-dependent r²SCAN hybrid single point of the host alone in the dipole's cell, with a search for lower electronic states, in our DFT code (680 atoms): 101 s on one H200.", "r²SCAN relaxation of the host alone in the perfect supercell, with a search for lower electronic states, in our DFT code (672 atoms): 531 s on 32 vCPUs (AMD EPYC).", "r²SCAN relaxation of the defect in the perfect supercell, with a search for lower electronic states, in our DFT code, 2 runs (672 atoms): 1,444 to 1,723 s each on 32 vCPUs (AMD EPYC).", "r²SCAN relaxation of the defect in the perfect supercell, with a search for lower electronic states, in our DFT code, 3 runs (672 atoms): 45 to 237 s each on one H100.", "HSE06 single point of the defect in the perfect supercell, with a search for lower electronic states, in our DFT code, 2 runs (672 atoms): 100 to 112 s each on one H100.", "HSE06 single point of the host alone in the perfect supercell, with a search for lower electronic states, in our DFT code (672 atoms): 81 s on one H100.", "dielectric-dependent r²SCAN hybrid single point of the defect in the perfect supercell, with a search for lower electronic states, in our DFT code (672 atoms): 125 s on one H100.", "dielectric-dependent r²SCAN hybrid single point of the host alone in the perfect supercell, with a search for lower electronic states, in our DFT code (672 atoms): 99 s on one H200."]}